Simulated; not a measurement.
{"formula": "C10H12ClCuNO4", "space_group": "P-1", "property": "magnetic ground state among collinear orders", "method": {"name": "r²SCAN+rVV10", "program": "dft", "known_error": "On insulators without a U in our tests, it told rightly whether a magnet has a net moment or is an antiferromagnet in 124 of 135, missed measured ordered moments by 0.4 μB on average, and gave an order to 9 of 22 that really have none. Its competing phases and elements may have used any of our builds. Put on one zero, their energies agreed within 0.13 meV per atom in nine of ten, but about one magnetic run in fifty ended in another state."}, "notes": ["The moments are spins alone, and a site's is that within a sphere whose radius is about 0.4 of its atom's shortest bond.", "A label such as O1 counts that element's sites, in the structure's order.", "r²SCAN binds monovalent Cu in oxides too weakly against divalent Cu and the metal, by about 0.1 eV for each Cu atom in our test against measurement. So it makes Cu₂O unstable against CuO and Cu, though the real one is stable.", "Without a U, the gap in r²SCAN+rVV10 of a compound with moments on an open d shell can be several times too narrow."], "caution": "Some of these results are doubtful; see the notes after them.", "structure": {"cell": {"a": 7.578, "b": 7.708, "c": 10.888, "alpha": 98.07, "beta": 115.37, "gamma": 98.76}, "sites": [["N", "2i", 0.1002, 0.1277, 0.2363], ["H", "2i", -0.0173, 0.2944, 0.9486], ["H", "2i", 0.2776, 0.522, 0.5673], ["H", "2i", 0.2572, 0.867, 0.8367], ["H", "2i", 0.3179, 0.8331, 1.0082], ["H", "2i", 0.1765, 0.4889, 0.3836], ["H", "2i", 0.3243, 0.2599, -0.0065], ["H", "2i", 0.4136, 0.6387, 0.4915], ["H", "2i", 0.3647, 0.0594, 0.3517], ["H", "2i", 0.3357, 0.7361, 0.2453], ["H", "2i", 0.476, 0.8546, 0.7938], ["H", "2i", 0.5589, 0.45, 0.7238], ["H", "2i", 0.4222, 0.6356, 0.1291], ["Cu", "2i", 0.0169, 0.0356, 0.3941], ["C", "2i", -0.0042, 0.1933, 0.1261], ["C", "2i", 0.0721, 0.2426, 0.0369], ["C", "2i", 0.2096, 0.7905, 0.898], ["C", "2i", 0.1642, 0.74, 0.4848], ["C", "2i", 0.2653, 0.5873, 0.483], ["C", "2i", 0.3459, 0.2025, 0.6717], ["C", "2i", 0.2631, 0.224, 0.0626], ["C", "2i", 0.2851, 0.1118, 0.2611], ["C", "2i", 0.3724, 0.1588, 0.1781], ["C", "2i", 0.5493, 0.3282, 0.7629], ["O", "2i", 0.1142, 0.7717, 0.5812], ["O", "2i", 0.137, 0.8274, 0.3907], ["O", "2i", 0.2533, 0.1263, 0.7301], ["O", "2i", 0.2827, 0.1817, 0.5416], ["Cl", "2i", 0.2114, 0.558, 0.8432]], "relaxed_in": "r²SCAN+rVV10", "starting_structure": "a measured one from the Crystallography Open Database"}, "values": {"magnetic_order": "antiferromagnetic", "kind_of_order_is_decided_in_this_method": true, "net_moment_μB_per_formula_unit": 0.0, "site_moments_μB": {"Cu": [0.66, -0.66], "O1": [0.05, -0.05], "O2": [0.06, -0.06], "O3": [0.06, -0.06], "O4": [0.05, -0.05]}, "list_of_orders": [{"order": "spins opposed in all of the Cu–Cu pairs at 2.54 Å, none at 6.81 Å, none at 7.28 Å and none at 8.42 Å", "energy_meV_per_magnetic_atom": -25}, {"order": "spins opposed in all of the Cu–Cu pairs at 2.54 Å, none at 6.81 Å, none at 7.28 Å and all at 8.42 Å", "energy_meV_per_magnetic_atom": -25}, {"order": "spins opposed in all of the Cu–Cu pairs at 2.54 Å, none at 6.81 Å, all at 7.28 Å and none at 8.42 Å", "energy_meV_per_magnetic_atom": -24}, {"order": "spins opposed in all of the Cu–Cu pairs at 2.54 Å, none at 6.81 Å, all at 7.28 Å and all at 8.42 Å", "energy_meV_per_magnetic_atom": -24}, {"order": "the ground state's order (spins opposed in all of the Cu–Cu pairs at 2.54 Å, all at 6.81 Å, all at 7.28 Å and all at 8.42 Å)", "energy_meV_per_magnetic_atom": -24}, {"order": "parallel spins", "energy_meV_per_magnetic_atom": 0}]}, "ground_state": {"method": "r²SCAN+rVV10", "program": "dft", "energy_above_hull_meV_per_atom": 219}, "notes_on_the_results": {"notes": ["By their coarse meshes of k-points, the list's energies can be several meV off.", "Some of its opposed spins lie within one molecule or ion, so they may only be paired there, with no long-range order.", "The crystal's relaxation moved far from the starting structure.", "Its volume ends 10% smaller than in the measured structure from which it began. The calculation leaves out thermal and zero-point expansion.", "Spins are opposed in all of the Cu–Cu pairs at 2.55 Å. The spins form alternating (1 0 −2) layers, 2.4 to 2.8 Å apart.", "This is the lowest state found from 22 collinear starts. The list's distances and energies, per Cu, are from rougher runs with fewer k-points, on the structure relaxed from parallel spins. With the two compared states relaxed and with the full k-points, this state lies 25 meV per Cu below parallel spins. The list leaves out further states, from −24 up."]}}